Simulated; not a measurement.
{"formula": "Hf3Al", "space_group": "P6_3/mmc", "property": "optical response and colour of a metal", "method": {"name": "r²SCAN", "program": "dft", "known_error": "In our tests on 21 metals, its reflectance near 633 nm missed the measured one by 4 percentage points in the median, but by 19 to 28 in copper, TiN and AuAl₂, and in an earlier test by 38 in VN."}, "notes": ["The spectrum is that of independent particles, without local fields or spin–orbit coupling. The free electrons' damping isn't calculated, but taken as 0.1 eV. The transitions between bands are smeared by 0.1 eV, and their lifetimes, which would smooth peaks and dips, are left out.", "A reflectance is a flat surface's at normal incidence, and the colour is that of its mirror reflection in daylight. They and ε are means over polarisations. The film is free-standing and has that mean ε, and the sunlight is AM1.5G. The sphere is far smaller than the wavelength, and a value for a range is a mean over photon energy. The dip is the lowest clear local minimum from 390 to 750 nm, and its place is only rough.", "The lowest plasmon is taken as the first energy at which ε₁ rises through zero with an ε₂ under 2, or under 5 if that zero is sharp. The strongest peak of energy loss can lie far higher. Over 8 eV ε₁ often grazes zero, so the plasmon can be many eV wide, and another zero could have counted. Its energy hasn't been tested against measurement."], "structure": {"cell": {"a": 6.137, "c": 4.971}, "sites": [["Hf", "6h", 0.8295, 0.659, 0.25], ["Al", "2c", "1/3", "2/3", 0.25]], "relaxed_in": "r²SCAN", "starting_structure": "a calculated one from the Materials Project"}, "values": {"unscreened_plasma_energy_of_free_electrons_eV": 2.34, "least_unscreened_plasma_energy_over_polarisations_eV": 1.89, "polarisation_of_plasmon_and_onset": "along c", "lowest_plasmon_eV": 17.17, "interband_onset_eV": null, "reflectance_percent": {"450 nm": 51, "550 nm": 50, "633 nm": 51, "650 nm": 53}, "permittivity_at_633_nm": {"ε1": 0.53, "ε2": 18}, "dip_in_reflectance": {"wavelength_nm": 580, "reflectance_percent": 50}, "interband_ε2": {"0.5 eV": 82, "0.75 eV": 50, "1 eV": 43, "1.25 eV": 36, "1.5 eV": 32, "2 eV": 18, "3 eV": 19, "5 eV": 7.5}, "colour_CIELAB": {"L*": 76, "a*": 1, "b*": -2, "C*": 2}, "sunlight_absorbed_by_an_opaque_piece_percent": 42, "daylight_through_a_10_nm_film_percent": 24, "width_of_hyperbolic_range_eV": 0.0, "absorption_of_a_small_sphere_in_water_um2_per_um3": {"400 to 700 nm": 13, "700 to 1350 nm": 4.3}, "mean_interband_ε2_from_800_to_2500_nm": 45}, "ground_state": {"method": "r²SCAN", "program": "dft", "energy_above_hull_meV_per_atom": 18, "magnetic_order": "none"}, "notes_on_the_results": {"notes": ["The free electrons' plasma energy is 2.34 eV (1.9 across c and 3.1 along c). The plasmon is given for light polarised along c, where the crystal conducts best. That polarisation's ε₁ first rises through zero at 1.00 eV, but with an ε₂ of 32 that is too damped to count as a plasmon. The lowest zero that is sharp, or has little loss, is the plasmon at 17.17 eV.", "Up to 8 eV, the mean ε₂ of the transitions between bands has a local peak of 7.0 at 7.0 eV. For light polarised along c, the ε₂ of the transitions between bands is already over 1 at 0.3 eV, the lowest energy that is looked at, so no onset is given. A clear window, in which it stays under 1 just above the plasmon, is looked for only where the plasmon lies under 5 eV.", "The absorption of a small sphere of it in water has no strong, clear peak between 0.5 and 5 eV, but rises to 68 μm² per μm³ by 5 eV. The sphere's plasmon needs ε₁ near −3.5 and a small ε₂.", "From 0.3 eV, the lowest energy that is looked at, to 0.99 eV, ε₁ is negative for one polarisation and positive for another, and that is the widest of several such stretches. But to count as hyperbolic it has to be larger in size than ε₂ in both, and no such range is 0.05 eV wide. Within that stretch it comes nearest at 0.76 eV, where ε is 15 + 50i across c and −13 + 50i along c."]}, "run_times": {"this_property": ["r²SCAN single point with independent-particle optics (8 atoms, 441 k-points, 159 bands, k·p interpolation between the k-points): 1.7 min on 4 vCPUs (Intel Xeon)."]}}